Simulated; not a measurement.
{"formula": "AgSbSeS", "space_group": "R3m", "property": "dielectric response", "method": {"name": "r²SCAN perturbation theory for the field, and r²SCAN+rVV10 finite displacements for the vibrations, at 0 K", "program": "dft", "known_error": "In our tests against measurements, in r²SCAN, electronic permittivities over 5, in transition metals' compounds, were typically 16% too high (12 crystals), and static ones under 20 in those compounds were 13% off (10, mostly measured at room temperature)."}, "notes": ["In our tests on crystals that have gaps under 1.5 eV and no Pb or Bi, the electronic permittivity was up to 40% off.", "The indices and the reflectance, at normal incidence, hold well below the gap and above the vibrations, and the polarisability is by Clausius and Mossotti's relation. A single permittivity is a mean over directions, and the single index and the reflectance follow from the mean electronic permittivity. The principal indices are listed lowest first, and the birefringence is their spread.", "Tensors have x along a and y in the plane of a and b, and a Born tensor is that of the atom at its site's listed position, with a row for each direction of the field.", "The listed frequencies are harmonic, at Γ and transverse, with each degenerate set given once. Stability away from Γ wasn't calculated.", "The values leave out spin–orbit coupling.", "The remaining notes are on the crystal's structure and ground state.", "r²SCAN+rVV10 puts Cu's and Ag's filled d levels too high, so such a compound's gap is typically 0.6 to 1.1 eV too narrow, and can close.", "With spin–orbit coupling a gap in r²SCAN+rVV10 is usually too narrow, so it needn't be nearer the real one than the gap without."], "caution": "Some of these results are doubtful; see the notes after them.", "structure": {"cell": {"a": 4.585, "c": 17.434}, "sites": [["Ag", "3a", 0, 0, 0], ["Sb", "3a", 0, 0, 0.4993], ["Se", "3a", 0, 0, 0.3542], ["S", "3a", 0, 0, 0.8477]], "relaxed_in": "r²SCAN+rVV10", "starting_structure": "a calculated one from the Alexandria database"}, "values": {"static_permittivity": 17.4, "electronic_permittivity": 10.1, "ionic_permittivity": 7.25, "refractive_index": 3.18, "principal_refractive_indices": [2.719, 3.388, 3.388], "birefringence": 0.669, "reflectance_below_the_gap": 0.272, "electronic_polarisability_Å3_per_formula_unit": 19.0, "static_permittivity_tensor": [[21.1, 0, 0], [0, 21.1, 0], [0, 0, 9.84]], "electronic_permittivity_tensor": [[11.5, 0, 0], [0, 11.5, 0], [0, 0, 7.39]], "born_charges_e": [{"site": "Ag", "mean": 1.11, "tensor": [[1.18, 0, 0], [0, 1.18, 0], [0, 0, 0.96]]}, {"site": "Sb", "mean": 3.47, "tensor": [[3.87, 0, 0], [0, 3.87, 0], [0, 0, 2.67]]}, {"site": "Se", "mean": -1.5, "tensor": [[-1.17, 0, 0], [0, -1.17, 0], [0, 0, -2.17]]}, {"site": "S", "mean": -3.08, "tensor": [[-3.89, 0, 0], [0, -3.89, 0], [0, 0, -1.46]]}], "infrared_active_frequencies_cm-1": [46, 75, 137, 183, 187, 237], "permittivity_that_each_adds": [0.15, 0.09, 1.22, 5.06, 0.54, 0.19], "other_optical_frequencies_cm-1": [], "highest_polar_longitudinal_frequency_cm-1": 249}, "ground_state": {"method": "r²SCAN+rVV10", "program": "dft", "energy_above_hull_meV_per_atom": 124, "magnetic_order": "none"}, "notes_on_the_results": {"notes": ["The least direct gap is only 1.38 eV in r²SCAN+rVV10, whose gaps are usually too narrow, so the electronic permittivity and the figures that grow with it may be too large. In our tests r²SCAN's ε∞ was 7% above measurement in GaAs, but 29% in Cu₂O, whose band edge has d states.", "Of the 7.25 that the ions add to the mean permittivity, 5.06 comes from the vibration at 183 cm⁻¹ (kinetic energy 78% S and 20% Sb) and 1.22 from that at 137 cm⁻¹ (65% Se and 32% Ag). The lowest vibration that adds 0.1 or more is at 46 cm⁻¹ (42% Sb, 36% Ag, 12% S and 11% Se), and adds 0.15. The polar vibrations' mean frequency, weighted by what each adds and taken over inverse squares, is 150 cm⁻¹.", "The lowest optical vibration's kinetic energy is 42% Sb, 36% Ag, 12% S and 11% Se, and the highest one's 62% Se and 32% Sb.", "In this method a strain lowers the structure's energy, so it is mechanically unstable, and these values are for it undistorted.", "The remaining notes are on the crystal's structure and ground state.", "Another structure of this formula, one from the Materials Project in space group P4/mmm, lies 33 meV per atom below the crystal."]}, "run_times": {"this_property": ["r²SCAN+rVV10 finite-difference Γ-point phonons with their ground state (4 atoms, 245 k-points): 44 s on 16 vCPUs (Intel Xeon).", "r²SCAN DFPT permittivity and Born charges with their ground state (4 atoms, 245 k-points, further k-points of its own for the field's response): 44 s on 4 vCPUs (AMD EPYC).", "Together these used 15 vCPU-minutes."]}}